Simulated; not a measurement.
{"title": "On fluorinated bixbyite In₂O₃(111), with 3.4 F per nm², HCOOH hands one HCOO to one In atom, and leaves with one of the surface's halogen atoms", "sort": "barrier of a ligand exchange", "process": "A model of a step in thermal atomic layer etching. Materials and reagents are varied systematically, so this pair needn't be a known or workable etch.", "equation": "F* + HCOOH → HCOO* + HF", "notation": "A star marks what is bound to the surface. Each gas is the one written molecule, though some would condense or form dimers, as those of Al and Ga do strongly.", "surface": "fluorinated bixbyite In₂O₃(111), with 3.4 F per nm². The reacting atom is one of the top In atoms, chosen for its bonds to F. It starts with 3 O and 3 F as neighbours, of which no F is terminal. Only paths that hand the ligand to that atom were searched.", "series": [{"series": "On fluorides and fluorinated surfaces, HCOOH hands one HCOO to a metal atom, and leaves with one of the surface's halogen atoms", "what_changes": "the surface", "here": "fluorinated bixbyite In₂O₃(111), with 3.4 F per nm²"}, {"series": "On fluorinated bixbyite In₂O₃(111), with 3.4 F per nm², HL hands one L to one In atom, and leaves with one of the surface's halogen atoms", "what_changes": "the ligand L", "here": "HCOO"}], "method": {"slab": "The slab was cut from the bulk crystal, with 3 trilayers, of which the lowest is held. Some of the top layer's O were each exchanged for two F, at places that were sought with the learned potential PET-MAD and ranked in r²SCAN+rVV10. Its back has the same ending, which is held too. For this record DFT relaxed all but the 43 held atoms of the slab's 126 (In₄₈O₆₆F₁₂), in a periodic cell of 14.32 by 14.32 Å at 120° (1.78 nm²) that is 25 Å high.", "dft": "Plane-wave PAW DFT, with a cutoff of 570 eV (around which the plane waves fade out), a 2×2 mesh of k-points shifted from Γ by 0.5 and 0.5 of a step, Gaussian smearing of 0.02 eV and a dipole correction. Each gas is one molecule in a box, at the same cutoff. Structures were converged on r²SCAN+rVV10's own forces, to 0.03 eV/Å unless a doubt says otherwise, by our optimiser, in which a learned potential only chooses the next point. Each energy is then a single point with a search for lower electronic states, magnetic ones included. The values in HSE06-D3(BJ), rev-vdW-DF2, RPBE and ωB97M-V are such single points on r²SCAN+rVV10's structures, and not those methods' own minima or saddles. RPBE has no dispersion term, so can put a state that dispersion binds, as it does a large adsorbed molecule, far too high.", "search": "Paths were searched with the potential PET-MAD (PET-MAD-S 1.6, learned from r²SCAN without spin), with D3(BJ) added. From 24 choices of reacting atoms it relaxed 203 poses with the bonds half made, tried to climb from 34 of them to saddles, and drove the bonds from 20 other starts, and found 20 paths, repeats included. The choices were of these sorts: H goes to a bridging F of the same In atom; H goes to a bridging F that isn't bonded to that In atom. 6 of the lowest paths were then tried in the DFT run that was kept. The record gives one that runs downhill from the gas if there is one, and otherwise the lowest, preferring those without side reactions. A lower path, or another reaction altogether, may exist. Any barrier between the gas and the path's start wasn't searched for in DFT. Where a path's products lie above its saddle, it was ranked mostly by their energy in the potential. DFT relaxed the adsorbed complex from a given start, which came from a separate calculation of this gas's adsorption anywhere on this face.", "warnings": "The optimiser's points go through the program's interface for dynamics, which can warn of a trajectory's energy whenever the search jumps to an unrelated structure. A real change of electronic state at a given structure shows against its single point, and is then listed as a doubt."}, "known_errors": ["This sort missed our check against the temperatures at which chlorosilanes begin to exchange Cl for F on fluoride powders, which tests only an order. Over 14 cases, the path's highest point over the free reagent in r²SCAN+rVV10 put 16 of 22 like pairs (73%) in the measured order, where the mark was 75% and chance gives 50%. No other reagent or sort of surface was tested. Si(CH₃)₄, which doesn't react, lay above SiCl₄ on 5 of the 5 fluorides that have both values, where the mark was 5 of 6. No single step's measured barrier was found.", "A search with twice the effort and another seed led DFT to a highest saddle or a product over 0.1 eV lower in 8 of 28 repeated cases (by up to 1.19 eV), and to another sort of outcome in 3. On bare oxides alone, it found a lower one in 4 of 7. A finer k-mesh changed 14 cases' energies by 0.003 eV on average (0.4% of their mean size), and by at most 0.01.", "Molecules and crystals passed our check of the changes between like cases, against measured or tabulated enthalpies, which include the vibrations that these energies lack. r²SCAN+rVV10's mean errors, with their shares of the enthalpies' mean size, were 0.17 eV (5%) for 19 sublimations of halides, 0.10 eV (9%) for 13 gaseous dimers and adducts, 0.31 eV (33%) for 9 gas reactions that each exchange two to four F for Cl (half of it from InF₃ alone) and 0.33 eV (35%) for 4 reactions that form gaseous acetylacetonates. In the first two groups its values mostly lie above the enthalpies. On r²SCAN+rVV10's structures the four shares were 4, 8, 50 and 52% in HSE06-D3(BJ); 11, 10, 39 and 46% in rev-vdW-DF2; 43, 42, 41 and 53% in RPBE; 4, 5, 35 and 24% in ωB97M-V.", "Energies are electronic ones, extrapolated to no smearing, with no zero-point, thermal or entropy terms and no spin–orbit coupling. They hold for this slab and coverage, and the slab's size wasn't varied for this case.", "No deeper bound state was searched for in this case."], "reacting_bonds": {"site_and_mechanism": "H goes to a bridging F that isn't bonded to that In atom", "bonds_to_form": ["O130–In102", "H127–F124"], "bonds_to_break": ["H127–O128"], "bonds_free_to_break_or_stay": ["F124–In103", "F124–In110"]}, "outcome": "No saddle was found on this path, and the barrier is unknown. A rough scan of the bonds' lengths rose 0.33 eV above both the path's start and the products apart.", "values": [{"quantity": "barrier", "definition": "No saddle was found, in r²SCAN+rVV10. The other methods didn't test that.", "eV": null}, {"quantity": "adsorption energy", "definition": "The energy of the adsorbed complex less that of the reactants apart. It's negative where the gas binds, before it reacts.", "eV": {"r²SCAN+rVV10": -1.35, "HSE06-D3(BJ)": -1.33, "rev-vdW-DF2": -1.15, "RPBE": -0.6, "ωB97M-V": -1.29}, "agreement": "The slab's 4 methods with dispersion agree on the sign, and span 0.20 eV, or 15% of r²SCAN+rVV10's value. RPBE, without dispersion, has the same sign as r²SCAN+rVV10."}, {"quantity": "reaction energy", "definition": "The energy of the products apart less that of the reactants apart. It's negative where the step releases energy. The surface after was relaxed from this path's end, and may not be in its lowest form.", "eV": {"r²SCAN+rVV10": -0.56, "HSE06-D3(BJ)": -0.65, "rev-vdW-DF2": -0.4, "RPBE": -0.03, "ωB97M-V": -0.6}, "agreement": "The slab's 4 methods with dispersion agree on the sign, and span 0.25 eV, or 45% of r²SCAN+rVV10's value."}], "notes": ["Once the gas had left, the ligand moved to another atom, from In102 to In103 and In110.", "DFT also converged a saddle of a proposed path, at -0.15 eV from the reactants apart, which isn't on the path that is given.", "DFT's first path had to be dragged to its end, at -0.23 eV from the reactants apart in r²SCAN+rVV10, and left the barrier unknown. It then tried the proposed paths that have saddles. That gave a path whose saddles and end reach -0.15 eV, and whose reaction energy is -0.04 eV. It may have had no saddle, or a higher start. It was less sound or not clearly better, so this record gives the first. The first's reaction energy is -0.56 eV."], "states": {"about": "All of these are r²SCAN+rVV10's, unless a key names another method. An atom's number is its place in the cell, and a bonded neighbour is any atom within about 1.3 times the sum of the covalent radii, which at a saddle can be a mere contact. Energies count from the surface before the step, with any arriving gas far away. Stiff vibrations are the harmonic ones above 1300 cm⁻¹, of the atoms around the reacting bonds alone. A slab's gap and edges are those of the whole thin slab at its k-points, surface states and underside included, so they aren't the material's own. Those points omit Γ, so they can overstate even the slab's gap, and serve only to compare states. Where a molecule has no bound empty level, its LUMO is a state of its box. The dipole is the whole cell's, and is positive where its positive end is on top.", "in_order": [{"state": "the surface before the step", "is": "a minimum", "lengths_Å": {"F124–In103": 2.27, "F124–In110": 2.2}, "bonded_neighbours_Å": {"In102": "O85 2.11, O86 2.11, O84 2.11, F122 2.22, F123 2.22, F121 2.22", "In103": "O112 2.14, O88 2.15, O115 2.19, O79 2.24, O93 2.27, F124 2.27", "In110": "O88 2.08, O91 2.14, O120 2.15, O85 2.28, F124 2.20, F123 2.29", "F124": "In110 2.20, In103 2.27"}, "bader_charges_e": {"In102": 2.03, "In103": 1.99, "In110": 2.01, "F124": -0.79}, "gap_eV": {"r²SCAN+rVV10": 1.99, "HSE06-D3(BJ)": 2.96}, "band_edges_from_the_vacuum_eV": {"r²SCAN+rVV10": {"highest_filled": -7.25, "lowest_empty": -5.26}, "HSE06-D3(BJ)": {"highest_filled": -7.94, "lowest_empty": -4.98}}, "dipole_e_Å": 0.04}, {"state": "the arriving gas", "is": "a molecule of CH₂O₂", "lengths_Å": {"H127–O128": 0.97}, "stiff_vibrations_per_cm": [3709], "bonded_neighbours_Å": {"H127": "O128 0.97", "O128": "H127 0.97, C129 1.34", "O130": "C129 1.20"}, "bader_charges_e": {"H127": 0.59, "O128": -1.15, "O130": -1.21}, "homo_lumo_gap_eV": {"r²SCAN+rVV10": 6.06, "HSE06-D3(BJ)": 7.47}}, {"state": "the adsorbed complex", "is": "a minimum off the path, the lowest that was found with the gas whole, which may lie at another site", "energy_eV": -1.35, "lengths_Å": {"H127–O128": 1.03, "O130–In98": 2.26, "H127–F124": 1.41}, "stiff_vibrations_per_cm": [1407, 2541], "bonded_neighbours_Å": {"In98": "O114 2.11, O93 2.12, O94 2.23, O74 2.26, O130 2.26, O91 2.27", "F124": "In110 2.12", "H127": "O128 1.03", "O128": "H127 1.03, C129 1.28", "O130": "C129 1.24, In98 2.26"}, "bader_charges_e": {"In98": 1.97, "F124": -0.79, "H127": 0.68, "O128": -1.22, "O130": -1.27, "sum over the atoms from the gas": 0.02}, "gap_eV": {"r²SCAN+rVV10": 2.02, "HSE06-D3(BJ)": 2.98}, "dipole_e_Å": 0.27, "other_bonds_since_the_reactants": "In98–O130 formed"}, {"state": "the path's start", "is": "a minimum", "energy_eV": -1.04, "lengths_Å": {"O130–In102": 4.23, "H127–F124": 1.33, "H127–O128": 1.06, "F124–In103": 2.09, "F124–In110": 3.34}, "bonded_neighbours_Å": {"In102": "O86 2.09, O85 2.11, O84 2.12, F123 2.15, F121 2.21, F122 2.24", "In103": "F124 2.09, O112 2.11, O88 2.16, O115 2.20, O79 2.20, O93 2.34", "In110": "O88 2.09, O91 2.14, O120 2.18, O85 2.20, O130 2.20, F123 2.40", "F124": "In103 2.09", "H127": "O128 1.06", "O128": "H127 1.06, C129 1.28", "O130": "C129 1.24, In110 2.20"}, "bader_charges_e": {"In102": 2.03, "In103": 2.0, "In110": 1.99, "F124": -0.78, "H127": 0.68, "O128": -1.23, "O130": -1.25, "sum over the atoms from the gas": 0.02}, "gap_eV": {"r²SCAN+rVV10": 2.02, "HSE06-D3(BJ)": 2.98}, "dipole_e_Å": 0.19, "other_bonds_since_the_reactants": "In110–O130 formed"}, {"state": "the path's end", "is": "no minimum, but the point to which the atoms were dragged", "energy_eV": -0.22, "lengths_Å": {"O130–In102": 2.43, "H127–F124": 1.09, "H127–O128": 1.31, "F124–In103": 3.27, "F124–In110": 2.24}, "other_bonds_since_the_reactants": "In110–O130 formed, and In110–F123 parted"}, {"state": "the surface after the step", "is": "a minimum", "lengths_Å": {"O130–In102": 4.71}, "bonded_neighbours_Å": {"In102": "O86 2.10, O85 2.11, O84 2.11, F123 2.16, F121 2.21, F122 2.23", "In103": "O112 2.11, O88 2.15, O128 2.18, O115 2.19, O79 2.22, O93 2.33", "In110": "O88 2.09, O91 2.15, O130 2.16, O120 2.16, O85 2.21, F123 2.33", "O128": "C129 1.25, In103 2.18", "O130": "C129 1.26, In110 2.16"}, "bader_charges_e": {"In102": 2.03, "In103": 1.99, "In110": 2.0, "O128": -1.27, "O130": -1.26}, "gap_eV": {"r²SCAN+rVV10": 2.03, "HSE06-D3(BJ)": 2.99}, "band_edges_from_the_vacuum_eV": {"r²SCAN+rVV10": {"highest_filled": -7.1, "lowest_empty": -5.08}, "HSE06-D3(BJ)": {"highest_filled": -7.79, "lowest_empty": -4.8}}, "dipole_e_Å": 0.18, "other_bonds_since_the_reactants": "In103–O128 and In110–O130 formed"}, {"state": "the leaving gas", "is": "a molecule of HF", "lengths_Å": {"H127–F124": 0.92}, "stiff_vibrations_per_cm": [4091], "bonded_neighbours_Å": {"F124": "H127 0.92", "H127": "F124 0.92"}, "bader_charges_e": {"F124": -0.72, "H127": 0.72}, "homo_lumo_gap_eV": {"r²SCAN+rVV10": 9.74, "HSE06-D3(BJ)": 10.74}}]}, "structures": {"about": "Positions in Å of the reacting groups and the atoms that hold them, with the vacuum along +z. The minima and saddles are r²SCAN+rVV10's. The slab is periodic in its plane, so two bonded atoms may be printed a cell apart.", "the path's start": "O79 17.99 -6.48 11.14; O84 15.97 1.02 12.25; O85 14.30 -1.90 12.30; O86 12.63 0.95 12.27; O88 16.28 -4.90 12.64; O91 17.57 -2.22 12.56; O93 19.64 -4.80 12.79; In102 14.31 0.05 13.12; In103 17.85 -6.22 13.33; In110 15.80 -3.03 13.45; O112 19.53 -7.42 13.74; O115 16.10 -7.42 13.86; O120 13.99 -4.15 13.91; F121 14.34 1.92 14.30; F122 12.65 -0.88 14.31; F123 15.96 -0.77 14.24; F124 17.87 -5.09 15.08; H127 16.79 -5.13 15.86; O128 15.94 -5.04 16.49; C129 15.50 -3.84 16.43; O130 15.88 -2.96 15.64; H131 14.73 -3.60 17.18", "the surface after the step": "O79 17.99 -6.49 11.15; O84 15.98 0.99 12.27; O85 14.30 -1.91 12.29; O86 12.63 0.95 12.27; O88 16.28 -4.91 12.62; O91 17.58 -2.19 12.51; O93 19.61 -4.79 12.84; In102 14.31 0.03 13.13; In103 17.83 -6.21 13.35; In110 15.83 -3.04 13.43; O112 19.52 -7.41 13.74; O115 16.08 -7.42 13.85; O120 14.03 -4.12 13.95; F121 14.34 1.91 14.30; F122 12.65 -0.88 14.31; F123 15.91 -0.86 14.28; O128 17.84 -5.31 15.34; C129 17.43 -4.25 15.86; O130 16.82 -3.29 15.33; H131 17.65 -4.13 16.94"}, "run_times": ["search for a molecule's low forms with the learned potential OrbMol-v2, 2 runs (2 to 5 atoms): 11 to 16 s each on 8 vCPUs (AMD EPYC).", "search for the step's paths with the learned potential PET-MAD and D3(BJ) (131 atoms): 5,681 s on 16 vCPUs (Intel Xeon).", "r²SCAN+rVV10 relaxation, with the learned potential PET-MAD choosing the steps, 12 runs (126 to 131 atoms): 103 to 833 s each on 16 vCPUs (AMD EPYC, AMD EPYC 9755, Intel Xeon).", "r²SCAN+rVV10 single point, with a search for lower electronic states, 17 runs (126 to 131 atoms): 194 to 782 s each on 16 vCPUs (AMD EPYC, AMD EPYC 9755, Intel Xeon, Intel Xeon 6975P-C).", "r²SCAN+rVV10 relaxation of a molecule in the DFT code, with the learned potential PET-MAD choosing the steps, 4 runs (2 to 5 atoms): 15 to 42 s each on 8 vCPUs (AMD EPYC, AMD EPYC 9755, Intel Xeon).", "r²SCAN+rVV10 single point of a molecule in the DFT code, with a search for lower electronic states, 6 runs (2 to 5 atoms): 14 to 59 s each on 8 vCPUs (AMD EPYC, AMD EPYC 9755, Intel Xeon).", "r²SCAN+rVV10 search for saddles and their ends in the DFT code, with the learned potential PET-MAD choosing the steps, 2 runs (131 atoms): 1,682 to 6,679 s each on 16 vCPUs (AMD EPYC).", "rev-vdW-DF2 single point of a molecule in the DFT code, with a search for lower electronic states, 5 runs (2 to 5 atoms): 18 to 31 s each on 8 vCPUs (AMD EPYC, Intel Xeon).", "RPBE single point of a molecule in the DFT code, with a search for lower electronic states, 5 runs (2 to 5 atoms): 9 to 21 s each on 8 vCPUs (AMD EPYC, Intel Xeon).", "HSE06-D3(BJ) single point of a molecule in the DFT code, with a search for lower electronic states, 5 runs (2 to 5 atoms): 19 to 81 s each on 8 vCPUs (AMD EPYC, Intel Xeon).", "ωB97M-V single point of a molecule in the DFT code, with a search for lower electronic states, 5 runs (2 to 5 atoms): 66 to 121 s each on 8 vCPUs (AMD EPYC, AMD EPYC 9755, Intel Xeon).", "rev-vdW-DF2 single point, with a search for lower electronic states, 4 runs (126 to 131 atoms): 131 to 353 s each on 16 vCPUs (AMD EPYC, AMD EPYC 9755, Intel Xeon).", "RPBE single point, with a search for lower electronic states, 4 runs (126 to 131 atoms): 143 to 330 s each on 16 vCPUs (AMD EPYC, AMD EPYC 9755).", "HSE06-D3(BJ) single point, with a search for lower electronic states, 2 runs (126 atoms): 31 to 32 s each on one H200.", "ωB97M-V single point, with a search for lower electronic states, 2 runs (126 atoms): 95 to 99 s each on one H200.", "rev-vdW-DF2 single points on 2 structures in the DFT code, with a search for lower electronic states (131 atoms): 879 s on 16 vCPUs (Intel Xeon Platinum 8488C).", "RPBE single points on 2 structures in the DFT code, with a search for lower electronic states (131 atoms): 452 s on 16 vCPUs (Intel Xeon 6975P-C).", "HSE06-D3(BJ) single points on 2 structures in the DFT code, with a search for lower electronic states (131 atoms): 86 s on one H100.", "ωB97M-V single points on 2 structures in the DFT code, with a search for lower electronic states (131 atoms): 232 s on one H100.", "r²SCAN+rVV10 force constants by finite differences in the DFT code, 9 runs (126 to 131 atoms): 1,100 to 4,464 s each on 16 vCPUs (AMD EPYC, AMD EPYC 9755, Intel Xeon, Intel Xeon 6975P-C).", "r²SCAN+rVV10 force constants by finite differences in the DFT code, 4 runs (2 to 5 atoms): 38 to 187 s each on 8 vCPUs (AMD EPYC, AMD EPYC 9755, Intel Xeon).", "rev-vdW-DF2 single points on 4 structures in the DFT code, with a search for lower electronic states (131 atoms): 649 s on 16 vCPUs (AMD EPYC).", "RPBE single points on 4 structures in the DFT code, with a search for lower electronic states (131 atoms): 1,171 s on 16 vCPUs (AMD EPYC 9755).", "HSE06-D3(BJ) single points on 4 structures in the DFT code, with a search for lower electronic states (131 atoms): 164 s on one H100.", "ωB97M-V single points on 4 structures in the DFT code, with a search for lower electronic states (131 atoms): 473 s on one H100.", "HSE06-D3(BJ) single point, with a search for lower electronic states (131 atoms): 38 s on one H100.", "ωB97M-V single point, with a search for lower electronic states (131 atoms): 113 s on one H100.", "search for low forms with the learned potential PET-MAD and D3(BJ) (129 atoms): 1,431 s on 16 vCPUs (AMD EPYC).", "HSE06-D3(BJ) single point, with a search for lower electronic states (129 atoms): 1,947 s on 32 vCPUs (AMD EPYC 9755).", "ωB97M-V single point, with a search for lower electronic states (129 atoms): 6,757 s on 32 vCPUs (AMD EPYC 9755).", "r²SCAN+rVV10 relaxation of a molecule in the DFT code, with the learned potential OrbMol-v2 choosing the steps, 2 runs (2 to 5 atoms): 12 to 16 s each on 16 vCPUs (AMD EPYC)."]}